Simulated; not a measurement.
{"material": "amorphous CaTiO₃ on GaN", "family": "amorphous insulators on GaN and silicon carbide", "design": {"channel": "GaN", "host": "Ca", "guest": "Ti", "share": 0.5, "nitrogen": 0}, "what": "one periodic stack of amorphous CaTiO₃ and GaN(0001), with two interfaces", "formula": "Ca22Ga120Ti22H18N120O75", "method": "Quenched from the melt with the learned potential PET-MAD, and partly relaxed in r²SCAN with the channel's inner planes held. The barriers use this stack's line-up, HSE06 edges for the channel, and dielectric-dependent PBE0 edges for the vibrating glass. The channel is two mirrored halves, whose backs are capped with hydrogen and face each other across a gap.", "check_against_measurements": {"summary": "Barriers for holes were compared with 18 photoemission values from three groups, mostly of simple oxides on GaN. A change of insulator within one group's values was 0.63 eV off, against 1.03 eV for predicting no change, but among the metal oxides alone it was hardly better than predicting no change. Barriers for electrons failed the same check (1.6 eV off, no better than no change), and oxynitrides, the interface's own dipole and the other properties are unchecked.", "properties": {"barrier for holes": {"bar": "missed, with an error in a change of 0.63 eV, where 0.5 was allowed and predicting no change gives 1.03", "least_change_taken_as_resolved": "0.65 eV"}}, "failed": {"barrier for electrons": "an error in a change of 1.63 eV, against a bar of 0.50 and 1.60 for predicting no change"}}, "known_limit": "Against 12 measured cases on GaN and SiC, ten of this method's conduction edges were within about 0.8 eV, as often high as low. MgO's was about 3 eV too low, and that of an oxide of Al and Ti 1.5 eV too high. So a change in the barrier for electrons between insulators was no better than predicting none.", "caveats": ["By our own rule, a cell is partly crystallised if its cations' strongest Bragg peak is over half a perfect crystal's. Glassy ones have 0.15 to 0.4 of it, and some lie between.", "The hybrid's gaps of these glasses can miss those of real films by about 2 eV either way. Silica's is 9.9 eV against a measured 8.9 (Afanas'ev and Stesmans, 2000), and MgO's barriers on GaN are 2.3 eV for holes and 0.1 for electrons, against a measured 1.2 and 2.8 (Supardan and colleagues, 2019)."], "against_photoemission": "This very pair wasn't compared. In the check's TiO₂ on GaN, the insulator's conduction edge over the channel's valence edge is 0.53 eV above one group's measured value, and the barrier for holes is 0.34 eV above one group's measured value. This design may miss by another amount.", "quench_ps": 13.8, "partly_crystallised": false, "strongest_bragg_peak_of_the_cations": 0.244, "barriers_ev": {"electrons": 0.993, "holes": 1.586}, "r2scan_gap_at_one_k_point_ev": 2.352, "largest_force_left_ev_angstrom": 0.386, "structure_from_learned_potential": {"lattice_angstrom": [[9.567, 5.524, 0.0], [-9.567, 5.524, 0.0], [0.0, 0.0, 46.93]], "sites_fractional": [["Ga", 0.0085, 0.5064, 0.5995], ["Ga", 0.1706, 0.8323, 0.6002], ["Ga", 0.0002, 0.0014, 0.5955], ["Ga", 0.1632, 0.3329, 0.5969], ["Ga", 0.3383, 0.6711, 0.596], ["Ga", 0.3319, 0.1713, 0.6008], ["Ga", 0.4968, 0.4995, 0.5959], ["Ga", 0.6677, 0.8358, 0.5971], ["Ga", 0.5013, 0.0038, 0.5964], ["Ga", 0.6699, 0.3357, 0.5988], ["Ga", 0.8309, 0.6688, 0.5986], ["Ga", 0.8287, 0.1681, 0.5956], ["N", 0.1705, 0.6703, 0.5835], ["N", 0.332, 0.0032, 0.5855], ["N", 0.1675, 0.1688, 0.5835], ["N", 0.3298, 0.4992, 0.5837], ["N", 0.5031, 0.8381, 0.5829], ["N", 0.502, 0.3341, 0.5849], ["N", 0.6657, 0.6673, 0.5836], ["N", 0.8323, 0.0016, 0.5829], ["N", 0.6653, 0.1702, 0.5829], ["N", 0.8383, 0.5049, 0.5858], ["N", 0.0021, 0.8325, 0.5857], ["N", 0.9982, 0.3367, 0.584], ["Ga", 0.1667, 0.6673, 0.5426], ["Ga", 0.3324, 0.0004, 0.5435], ["Ga", 0.1677, 0.1673, 0.5424], ["Ga", 0.3326, 0.4998, 0.5421], ["Ga", 0.5007, 0.8342, 0.542], ["Ga", 0.5001, 0.3323, 0.5431], ["Ga", 0.667, 0.667, 0.5423], ["Ga", 0.8328, 1.0, 0.5419], ["Ga", 0.6663, 0.1673, 0.5419], ["Ga", 0.8343, 0.5005, 0.5435], ["Ga", 0.0007, 0.8325, 0.5432], ["Ga", 0.0, 0.3345, 0.5425], ["N", 0.0, 0.5, 0.5289], ["N", 0.1667, 0.8333, 0.5289], ["N", 0.0, 0.0, 0.5289], ["N", 0.1667, 0.3333, 0.5289], ["N", 0.3333, 0.6667, 0.5289], ["N", 0.3333, 0.1667, 0.5289], ["N", 0.5, 0.5, 0.5289], ["N", 0.6667, 0.8333, 0.5289], ["N", 0.5, 0.0, 0.5289], ["N", 0.6667, 0.3333, 0.5289], ["N", 0.8333, 0.6667, 0.5289], ["N", 0.8333, 0.1667, 0.5289], ["Ga", 0.0, 0.5, 0.4872], ["Ga", 0.1667, 0.8333, 0.4872], ["Ga", 0.0, 0.0, 0.4872], ["Ga", 0.1667, 0.3333, 0.4872], ["Ga", 0.3333, 0.6667, 0.4872], ["Ga", 0.3333, 0.1667, 0.4872], ["Ga", 0.5, 0.5, 0.4872], ["Ga", 0.6667, 0.8333, 0.4872], ["Ga", 0.5, 0.0, 0.4872], ["Ga", 0.6667, 0.3333, 0.4872], ["Ga", 0.8333, 0.6667, 0.4872], ["Ga", 0.8333, 0.1667, 0.4872], ["N", 0.1667, 0.6667, 0.4735], ["N", 0.3333, 1.0, 0.4735], ["N", 0.1667, 0.1667, 0.4735], ["N", 0.3333, 0.5, 0.4735], ["N", 0.5, 0.8333, 0.4735], ["N", 0.5, 0.3333, 0.4735], ["N", 0.6667, 0.6667, 0.4735], ["N", 0.8333, 1.0, 0.4735], ["N", 0.6667, 0.1667, 0.4735], ["N", 0.8333, 0.5, 0.4735], ["N", 0.0, 0.8333, 0.4735], ["N", 1.0, 0.3333, 0.4735], ["Ga", 0.1667, 0.6667, 0.4318], ["Ga", 0.3333, 1.0, 0.4318], ["Ga", 0.1667, 0.1667, 0.4318], ["Ga", 0.3333, 0.5, 0.4318], ["Ga", 0.5, 0.8333, 0.4318], ["Ga", 0.5, 0.3333, 0.4318], ["Ga", 0.6667, 0.6667, 0.4318], ["Ga", 0.8333, 1.0, 0.4318], ["Ga", 0.6667, 0.1667, 0.4318], ["Ga", 0.8333, 0.5, 0.4318], ["Ga", 0.0, 0.8333, 0.4318], ["Ga", 1.0, 0.3333, 0.4318], ["N", 0.0, 0.5, 0.4182], ["N", 0.1667, 0.8333, 0.4182], ["N", 0.0, 0.0, 0.4182], ["N", 0.1667, 0.3333, 0.4182], ["N", 0.3333, 0.6667, 0.4182], ["N", 0.3333, 0.1667, 0.4182], ["N", 0.5, 0.5, 0.4182], ["N", 0.6667, 0.8333, 0.4182], ["N", 0.5, 0.0, 0.4182], ["N", 0.6667, 0.3333, 0.4182], ["N", 0.8333, 0.6667, 0.4182], ["N", 0.8333, 0.1667, 0.4182], ["Ga", 0.0, 0.5, 0.3765], ["Ga", 0.1667, 0.8333, 0.3765], ["Ga", 0.0, 0.0, 0.3765], ["Ga", 0.1667, 0.3333, 0.3765], ["Ga", 0.3333, 0.6667, 0.3765], ["Ga", 0.3333, 0.1667, 0.3765], ["Ga", 0.5, 0.5, 0.3765], ["Ga", 0.6667, 0.8333, 0.3765], ["Ga", 0.5, 0.0, 0.3765], ["Ga", 0.6667, 0.3333, 0.3765], ["Ga", 0.8333, 0.6667, 0.3765], ["Ga", 0.8333, 0.1667, 0.3765], ["N", 0.1667, 0.6667, 0.3629], ["N", 0.3333, 1.0, 0.3629], ["N", 0.1667, 0.1667, 0.3629], ["N", 0.3333, 0.5, 0.3629], ["N", 0.5, 0.8333, 0.3629], ["N", 0.5, 0.3333, 0.3629], ["N", 0.6667, 0.6667, 0.3629], ["N", 0.8333, 1.0, 0.3629], ["N", 0.6667, 0.1667, 0.3629], ["N", 0.8333, 0.5, 0.3629], ["N", 0.0, 0.8333, 0.3629], ["N", 1.0, 0.3333, 0.3629], ["H", 0.3333, 1.0, 0.3411], ["H", 0.1667, 0.1667, 0.3411], ["H", 0.3333, 0.5, 0.3411], ["H", 0.5, 0.8333, 0.3411], ["H", 0.6667, 0.6667, 0.3411], ["H", 0.6667, 0.1667, 0.3411], ["H", 0.8333, 0.5, 0.3411], ["H", 0.0, 0.8333, 0.3411], ["H", 1.0, 0.3333, 0.3411], ["Ga", 0.0019, 0.4999, 0.0023], ["Ga", 0.1681, 0.8332, 0.9972], ["Ga", 0.9992, 0.9979, 0.9983], ["Ga", 0.1687, 0.3303, 0.0003], ["Ga", 0.3374, 0.6665, 0.9988], ["Ga", 0.3344, 0.166, 0.997], ["Ga", 0.5065, 0.4989, 0.9996], ["Ga", 0.6666, 0.8321, 0.0041], ["Ga", 0.4986, 0.9938, 0.9993], ["Ga", 0.6668, 0.3263, 0.0014], ["Ga", 0.8388, 0.6683, 0.0008], ["Ga", 0.8321, 0.1621, 0.0005], ["N", 0.171, 0.6681, 0.0131], ["N", 0.3346, 0.0, 0.0122], ["N", 0.1681, 0.1638, 0.0128], ["N", 0.3379, 0.4991, 0.0123], ["N", 0.498, 0.8309, 0.015], ["N", 0.5, 0.3297, 0.0134], ["N", 0.6696, 0.6646, 0.0143], ["N", 0.8354, 0.9994, 0.0144], ["N", 0.6647, 0.1602, 0.0138], ["N", 0.8328, 0.4974, 0.014], ["N", 0.0034, 0.8331, 0.0135], ["N", 0.0016, 0.3306, 0.0143], ["Ga", 0.1682, 0.6682, 0.0548], ["Ga", 0.3333, 0.0002, 0.0541], ["Ga", 0.1671, 0.1658, 0.0545], ["Ga", 0.3341, 0.5003, 0.0547], ["Ga", 0.4988, 0.8332, 0.0559], ["Ga", 0.499, 0.3321, 0.0549], ["Ga", 0.667, 0.6656, 0.0558], ["Ga", 0.8349, 0.0007, 0.0556], ["Ga", 0.6662, 0.1652, 0.0554], ["Ga", 0.8331, 0.4998, 0.0556], ["Ga", 0.0013, 0.8339, 0.0548], ["Ga", 0.0004, 0.3327, 0.0555], ["N", 0.0, 0.5, 0.069], ["N", 0.1667, 0.8333, 0.069], ["N", 0.0, 0.0, 0.069], ["N", 0.1667, 0.3333, 0.069], ["N", 0.3333, 0.6667, 0.069], ["N", 0.3333, 0.1667, 0.069], ["N", 0.5, 0.5, 0.069], ["N", 0.6667, 0.8333, 0.069], ["N", 0.5, 0.0, 0.069], ["N", 0.6667, 0.3333, 0.069], ["N", 0.8333, 0.6667, 0.069], ["N", 0.8333, 0.1667, 0.069], ["Ga", 0.0, 0.5, 0.1107], ["Ga", 0.1667, 0.8333, 0.1107], ["Ga", 0.0, 0.0, 0.1107], ["Ga", 0.1667, 0.3333, 0.1107], ["Ga", 0.3333, 0.6667, 0.1107], ["Ga", 0.3333, 0.1667, 0.1107], ["Ga", 0.5, 0.5, 0.1107], ["Ga", 0.6667, 0.8333, 0.1107], ["Ga", 0.5, 0.0, 0.1107], ["Ga", 0.6667, 0.3333, 0.1107], ["Ga", 0.8333, 0.6667, 0.1107], ["Ga", 0.8333, 0.1667, 0.1107], ["N", 0.1667, 0.6667, 0.1243], ["N", 0.3333, 1.0, 0.1243], ["N", 0.1667, 0.1667, 0.1243], ["N", 0.3333, 0.5, 0.1243], ["N", 0.5, 0.8333, 0.1243], ["N", 0.5, 0.3333, 0.1243], ["N", 0.6667, 0.6667, 0.1243], ["N", 0.8333, 1.0, 0.1243], ["N", 0.6667, 0.1667, 0.1243], ["N", 0.8333, 0.5, 0.1243], ["N", 0.0, 0.8333, 0.1243], ["N", 1.0, 0.3333, 0.1243], ["Ga", 0.1667, 0.6667, 0.166], ["Ga", 0.3333, 1.0, 0.166], ["Ga", 0.1667, 0.1667, 0.166], ["Ga", 0.3333, 0.5, 0.166], ["Ga", 0.5, 0.8333, 0.166], ["Ga", 0.5, 0.3333, 0.166], ["Ga", 0.6667, 0.6667, 0.166], ["Ga", 0.8333, 1.0, 0.166], ["Ga", 0.6667, 0.1667, 0.166], ["Ga", 0.8333, 0.5, 0.166], ["Ga", 0.0, 0.8333, 0.166], ["Ga", 1.0, 0.3333, 0.166], ["N", 0.0, 0.5, 0.1797], ["N", 0.1667, 0.8333, 0.1797], ["N", 0.0, 0.0, 0.1797], ["N", 0.1667, 0.3333, 0.1797], ["N", 0.3333, 0.6667, 0.1797], ["N", 0.3333, 0.1667, 0.1797], ["N", 0.5, 0.5, 0.1797], ["N", 0.6667, 0.8333, 0.1797], ["N", 0.5, 0.0, 0.1797], ["N", 0.6667, 0.3333, 0.1797], ["N", 0.8333, 0.6667, 0.1797], ["N", 0.8333, 0.1667, 0.1797], ["Ga", 0.0, 0.5, 0.2214], ["Ga", 0.1667, 0.8333, 0.2214], ["Ga", 0.0, 0.0, 0.2214], ["Ga", 0.1667, 0.3333, 0.2214], ["Ga", 0.3333, 0.6667, 0.2214], ["Ga", 0.3333, 0.1667, 0.2214], ["Ga", 0.5, 0.5, 0.2214], ["Ga", 0.6667, 0.8333, 0.2214], ["Ga", 0.5, 0.0, 0.2214], ["Ga", 0.6667, 0.3333, 0.2214], ["Ga", 0.8333, 0.6667, 0.2214], ["Ga", 0.8333, 0.1667, 0.2214], ["N", 0.1667, 0.6667, 0.235], ["N", 0.3333, 1.0, 0.235], ["N", 0.1667, 0.1667, 0.235], ["N", 0.3333, 0.5, 0.235], ["N", 0.5, 0.8333, 0.235], ["N", 0.5, 0.3333, 0.235], ["N", 0.6667, 0.6667, 0.235], ["N", 0.8333, 1.0, 0.235], ["N", 0.6667, 0.1667, 0.235], ["N", 0.8333, 0.5, 0.235], ["N", 0.0, 0.8333, 0.235], ["N", 1.0, 0.3333, 0.235], ["H", 0.3333, 1.0, 0.2567], ["H", 0.1667, 0.1667, 0.2567], ["H", 0.3333, 0.5, 0.2567], ["H", 0.5, 0.8333, 0.2567], ["H", 0.6667, 0.6667, 0.2567], ["H", 0.6667, 0.1667, 0.2567], ["H", 0.8333, 0.5, 0.2567], ["H", 0.0, 0.8333, 0.2567], ["H", 1.0, 0.3333, 0.2567], ["O", 0.4537, 0.5993, 0.8016], ["Ti", 0.2196, 0.6785, 0.6581], ["Ti", 0.9449, 0.6054, 0.8374], ["Ti", 0.4604, 0.6557, 0.7106], ["Ti", 0.9754, 0.1555, 0.6496], ["O", 0.5263, 0.0168, 0.6359], ["O", 0.6369, 0.9052, 0.7963], ["O", 0.6471, 0.8259, 0.9653], ["Ti", 0.0896, 0.7693, 0.7169], ["O", 0.258, 0.9589, 0.8906], ["O", 0.3339, 0.2463, 0.712], ["Ca", 0.4993, 0.9983, 0.7184], ["O", 0.508, 0.2893, 0.8405], ["O", 0.9488, 0.5603, 0.7974], ["Ti", 0.2941, 0.3736, 0.7344], ["Ca", 0.17, 0.0567, 0.7471], ["Ca", 0.419, 0.7485, 0.7752], ["O", 0.1348, 0.6632, 0.746], ["O", 0.7023, 0.332, 0.6371], ["Ti", 0.7842, 0.9922, 0.8853], ["O", 0.6919, 0.1193, 0.7472], ["O", 0.5057, 0.806, 0.7321], ["O", 0.984, 0.9821, 0.96], ["O", 0.713, 0.4687, 0.91], ["O", 0.1431, 0.339, 0.7129], ["Ca", 0.8874, 0.1864, 0.7174], ["O", 0.656, 0.8218, 0.6363], ["O", 0.6771, 0.9638, 0.9164], ["O", 0.0308, 0.8167, 0.7525], ["O", 0.2631, 0.8086, 0.7917], ["O", 0.479, 0.5012, 0.6355], ["Ti", 0.1363, 0.5136, 0.7231], ["O", 0.1339, 0.3097, 0.6364], ["Ca", 0.7849, 0.3537, 0.7675], ["O", 0.8137, 0.6541, 0.8438], ["O", 0.8229, 0.1613, 0.6354], ["O", 0.6617, 0.0209, 0.6818], ["O", 0.1037, 0.7274, 0.8612], ["Ti", 0.5263, 0.836, 0.9418], ["O", 0.9262, 0.0907, 0.7617], ["Ca", 0.6146, 0.4749, 0.8696], ["O", 0.6657, 0.8885, 0.8575], ["Ti", 0.0797, 0.7253, 0.7791], ["Ca", 0.7834, 0.3102, 0.8941], ["Ca", 0.1549, 0.9977, 0.935], ["O", 0.1912, 0.819, 0.6396], ["O", 0.8343, 0.3138, 0.6848], ["O", 0.1975, 0.3753, 0.8269], ["O", 0.3035, 0.5756, 0.6881], ["Ti", 0.9979, 0.3317, 0.9488], ["O", 0.8287, 0.6539, 0.9607], ["O", 0.3994, 0.2611, 0.8958], ["Ti", 0.4103, 0.1551, 0.8681], ["Ti", 0.2913, 0.8323, 0.8712], ["O", 0.6096, 0.7231, 0.6843], ["O", 0.9666, 0.0961, 0.6848], ["O", 0.9778, 0.0059, 0.6342], ["Ca", 0.3035, 0.3453, 0.6662], ["O", 0.0666, 0.8355, 0.8118], ["O", 0.3626, 0.6968, 0.6349], ["O", 0.2396, 0.0799, 0.8403], ["O", 0.3925, 0.9572, 0.8417], ["Ca", 0.342, 0.2697, 0.8094], ["Ti", 0.5433, 0.8836, 0.6574], ["Ca", 0.3438, 0.374, 0.9323], ["Ti", 0.2611, 0.9596, 0.8132], ["O", 0.8972, 0.4468, 0.8547], ["O", 0.549, 0.686, 0.9149], ["O", 0.3857, 0.8416, 0.6789], ["O", 0.2774, 0.4804, 0.8963], ["O", 0.3592, 0.6848, 0.9592], ["O", 0.3361, 0.1729, 0.9574], ["Ti", 0.4199, 0.6469, 0.8887], ["Ti", 0.6912, 0.2021, 0.6637], ["O", 0.4946, 0.5796, 0.8571], ["O", 0.0098, 0.4923, 0.9632], ["O", 0.3647, 0.7806, 0.9026], ["O", 0.3146, 0.0792, 0.7846], ["O", 0.2931, 0.5456, 0.7451], ["Ti", 0.6281, 0.6086, 0.6566], ["Ca", 0.8776, 0.5313, 0.6679], ["O", 0.058, 0.5422, 0.6379], ["O", 0.5619, 0.1452, 0.8828], ["O", 0.2366, 0.9406, 0.7118], ["O", 0.9931, 0.3712, 0.9122], ["Ca", 0.3278, 0.0213, 0.6652], ["O", 0.8487, 0.1644, 0.8691], ["Ti", 0.535, 0.342, 0.7091], ["O", 0.5402, 0.1904, 0.6882], ["Ca", 0.0657, 0.3703, 0.8681], ["O", 0.6164, 0.3502, 0.7405], ["O", 0.9162, 0.9393, 0.8933], ["O", 0.0982, 0.6183, 0.6938], ["Ca", 0.6473, 0.0718, 0.8385], ["O", 0.3158, 0.6716, 0.8514], ["Ca", 0.0445, 0.9044, 0.8613], ["Ti", 0.7598, 0.0592, 0.7757], ["O", 0.8153, 0.2075, 0.8], ["O", 0.168, 0.8336, 0.9583], ["O", 0.6673, 0.323, 0.9612], ["Ca", 0.8042, 0.8275, 0.9363], ["O", 0.799, 0.6658, 0.6386], ["O", 0.8428, 0.1836, 0.9614], ["O", 0.9483, 0.7439, 0.6946], ["O", 0.3202, 0.1821, 0.6389], ["Ca", 0.6696, 0.7497, 0.8244], ["Ca", 0.4945, 0.1406, 0.9326], ["Ca", 0.0558, 0.3067, 0.7846], ["O", 0.5033, 0.9754, 0.9593], ["Ca", 0.8713, 0.8688, 0.6731], ["O", 0.1594, 0.3334, 0.9603], ["Ca", 0.1736, 0.6652, 0.9362], ["Ti", 0.3507, 0.5481, 0.8327], ["O", 0.635, 0.4812, 0.6805], ["Ti", 0.6918, 0.4872, 0.9471], ["O", 0.2365, 0.2777, 0.7672], ["O", 0.9835, 0.3916, 0.7444], ["O", 0.5346, 0.4895, 0.9599], ["O", 0.4805, 0.502, 0.7221]]}, "structure_after_r2scan": {"lattice_angstrom": [[9.567, 5.524, 0.0], [-9.567, 5.524, 0.0], [0.0, 0.0, 46.93]], "sites_fractional": [["Ga", 0.0059, 0.5039, 0.5992], ["Ga", 0.1682, 0.8297, 0.6006], ["Ga", 0.9987, 0.0001, 0.5959], ["Ga", 0.1612, 0.331, 0.5971], ["Ga", 0.3362, 0.6694, 0.5962], ["Ga", 0.3298, 0.1694, 0.6008], ["Ga", 0.4942, 0.4976, 0.5955], ["Ga", 0.6662, 0.8341, 0.5971], ["Ga", 0.4999, 0.0021, 0.5969], ["Ga", 0.668, 0.334, 0.5989], ["Ga", 0.8279, 0.667, 0.5986], ["Ga", 0.8269, 0.1663, 0.5958], ["N", 0.1687, 0.6685, 0.5837], ["N", 0.3303, 0.0009, 0.5859], ["N", 0.1657, 0.1673, 0.5837], ["N", 0.3275, 0.4977, 0.5837], ["N", 0.5016, 0.8367, 0.5832], ["N", 0.5002, 0.3325, 0.585], ["N", 0.6632, 0.6655, 0.5836], ["N", 0.831, 0.0004, 0.5831], ["N", 0.6637, 0.1685, 0.5832], ["N", 0.8362, 0.5034, 0.5858], ["N", 0.0001, 0.8309, 0.5859], ["N", 0.9964, 0.3345, 0.5841], ["Ga", 0.1666, 0.6672, 0.5426], ["Ga", 0.3322, 0.0001, 0.5436], ["Ga", 0.1674, 0.1671, 0.5425], ["Ga", 0.3321, 0.4996, 0.5421], ["Ga", 0.5005, 0.8341, 0.5421], ["Ga", 0.4999, 0.3321, 0.5431], ["Ga", 0.6667, 0.6668, 0.5422], ["Ga", 0.8328, 0.9999, 0.542], ["Ga", 0.666, 0.167, 0.5421], ["Ga", 0.834, 0.5004, 0.5435], ["Ga", 0.0005, 0.8324, 0.5433], ["Ga", 0.9998, 0.3342, 0.5426], ["N", 0.0, 0.5, 0.5289], ["N", 0.1667, 0.8333, 0.5289], ["N", 0.0, 0.0, 0.5289], ["N", 0.1667, 0.3333, 0.5289], ["N", 0.3333, 0.6667, 0.5289], ["N", 0.3333, 0.1667, 0.5289], ["N", 0.5, 0.5, 0.5289], ["N", 0.6667, 0.8333, 0.5289], ["N", 0.5, 0.0, 0.5289], ["N", 0.6667, 0.3333, 0.5289], ["N", 0.8333, 0.6667, 0.5289], ["N", 0.8333, 0.1667, 0.5289], ["Ga", 0.0, 0.5, 0.4872], ["Ga", 0.1667, 0.8333, 0.4872], ["Ga", 0.0, 0.0, 0.4872], ["Ga", 0.1667, 0.3333, 0.4872], ["Ga", 0.3333, 0.6667, 0.4872], ["Ga", 0.3333, 0.1667, 0.4872], ["Ga", 0.5, 0.5, 0.4872], ["Ga", 0.6667, 0.8333, 0.4872], ["Ga", 0.5, 0.0, 0.4872], ["Ga", 0.6667, 0.3333, 0.4872], ["Ga", 0.8333, 0.6667, 0.4872], ["Ga", 0.8333, 0.1667, 0.4872], ["N", 0.1667, 0.6667, 0.4735], ["N", 0.3333, 1.0, 0.4735], ["N", 0.1667, 0.1667, 0.4735], ["N", 0.3333, 0.5, 0.4735], ["N", 0.5, 0.8333, 0.4735], ["N", 0.5, 0.3333, 0.4735], ["N", 0.6667, 0.6667, 0.4735], ["N", 0.8333, 1.0, 0.4735], ["N", 0.6667, 0.1667, 0.4735], ["N", 0.8333, 0.5, 0.4735], ["N", 0.0, 0.8333, 0.4735], ["N", 1.0, 0.3333, 0.4735], ["Ga", 0.1667, 0.6667, 0.4318], ["Ga", 0.3333, 1.0, 0.4318], ["Ga", 0.1667, 0.1667, 0.4318], ["Ga", 0.3333, 0.5, 0.4318], ["Ga", 0.5, 0.8333, 0.4318], ["Ga", 0.5, 0.3333, 0.4318], ["Ga", 0.6667, 0.6667, 0.4318], ["Ga", 0.8333, 1.0, 0.4318], ["Ga", 0.6667, 0.1667, 0.4318], ["Ga", 0.8333, 0.5, 0.4318], ["Ga", 0.0, 0.8333, 0.4318], ["Ga", 1.0, 0.3333, 0.4318], ["N", 0.0, 0.5, 0.4182], ["N", 0.1667, 0.8333, 0.4182], ["N", 0.0, 0.0, 0.4182], ["N", 0.1667, 0.3333, 0.4182], ["N", 0.3333, 0.6667, 0.4182], ["N", 0.3333, 0.1667, 0.4182], ["N", 0.5, 0.5, 0.4182], ["N", 0.6667, 0.8333, 0.4182], ["N", 0.5, 0.0, 0.4182], ["N", 0.6667, 0.3333, 0.4182], ["N", 0.8333, 0.6667, 0.4182], ["N", 0.8333, 0.1667, 0.4182], ["Ga", 0.0, 0.5, 0.3765], ["Ga", 0.1667, 0.8333, 0.3765], ["Ga", 0.0, 0.0, 0.3765], ["Ga", 0.1667, 0.3333, 0.3765], ["Ga", 0.3333, 0.6667, 0.3765], ["Ga", 0.3333, 0.1667, 0.3765], ["Ga", 0.5, 0.5, 0.3765], ["Ga", 0.6667, 0.8333, 0.3765], ["Ga", 0.5, 0.0, 0.3765], ["Ga", 0.6667, 0.3333, 0.3765], ["Ga", 0.8333, 0.6667, 0.3765], ["Ga", 0.8333, 0.1667, 0.3765], ["N", 0.1667, 0.6667, 0.3629], ["N", 0.3333, 1.0, 0.3629], ["N", 0.1667, 0.1667, 0.3629], ["N", 0.3333, 0.5, 0.3629], ["N", 0.5, 0.8333, 0.3629], ["N", 0.5, 0.3333, 0.3629], ["N", 0.6667, 0.6667, 0.3629], ["N", 0.8333, 1.0, 0.3629], ["N", 0.6667, 0.1667, 0.3629], ["N", 0.8333, 0.5, 0.3629], ["N", 0.0, 0.8333, 0.3629], ["N", 1.0, 0.3333, 0.3629], ["H", 0.3333, 1.0, 0.3411], ["H", 0.1667, 0.1667, 0.3411], ["H", 0.3333, 0.5, 0.3411], ["H", 0.5, 0.8333, 0.3411], ["H", 0.6667, 0.6667, 0.3411], ["H", 0.6667, 0.1667, 0.3411], ["H", 0.8333, 0.5, 0.3411], ["H", 0.0, 0.8333, 0.3411], ["H", 1.0, 0.3333, 0.3411], ["Ga", 0.0022, 0.501, 0.0011], ["Ga", 0.1683, 0.8366, 0.9977], ["Ga", 0.0006, 0.9999, 0.9981], ["Ga", 0.1669, 0.331, 1.0], ["Ga", 0.3372, 0.6679, 0.9991], ["Ga", 0.3367, 0.1686, 0.9974], ["Ga", 0.5049, 0.5002, 0.0001], ["Ga", 0.6668, 0.8339, 0.0038], ["Ga", 0.4976, 0.9947, 0.0011], ["Ga", 0.6683, 0.3305, 0.0019], ["Ga", 0.8383, 0.67, 0.0003], ["Ga", 0.832, 0.164, 0.0013], ["N", 0.1702, 0.669, 0.0127], ["N", 0.3341, 0.002, 0.013], ["N", 0.169, 0.166, 0.0126], ["N", 0.3362, 0.4996, 0.0123], ["N", 0.4984, 0.8309, 0.0154], ["N", 0.5014, 0.3327, 0.0138], ["N", 0.6694, 0.6663, 0.0141], ["N", 0.836, 0.0006, 0.0143], ["N", 0.6651, 0.163, 0.0142], ["N", 0.8352, 0.501, 0.0138], ["N", 0.0023, 0.8344, 0.0134], ["N", 0.0016, 0.3332, 0.0142], ["Ga", 0.1678, 0.6682, 0.0546], ["Ga", 0.3329, 0.0006, 0.0546], ["Ga", 0.1672, 0.1662, 0.0544], ["Ga", 0.3337, 0.5002, 0.0547], ["Ga", 0.499, 0.8331, 0.0561], ["Ga", 0.499, 0.3324, 0.0552], ["Ga", 0.6671, 0.666, 0.0556], ["Ga", 0.835, 0.0007, 0.0556], ["Ga", 0.6662, 0.1658, 0.0557], ["Ga", 0.8339, 0.5007, 0.0554], ["Ga", 0.0008, 0.834, 0.0548], ["Ga", 0.0006, 0.3335, 0.0555], ["N", 0.0, 0.5, 0.069], ["N", 0.1667, 0.8333, 0.069], ["N", 0.0, 0.0, 0.069], ["N", 0.1667, 0.3333, 0.069], ["N", 0.3333, 0.6667, 0.069], ["N", 0.3333, 0.1667, 0.069], ["N", 0.5, 0.5, 0.069], ["N", 0.6667, 0.8333, 0.069], ["N", 0.5, 0.0, 0.069], ["N", 0.6667, 0.3333, 0.069], ["N", 0.8333, 0.6667, 0.069], ["N", 0.8333, 0.1667, 0.069], ["Ga", 0.0, 0.5, 0.1107], ["Ga", 0.1667, 0.8333, 0.1107], ["Ga", 0.0, 0.0, 0.1107], ["Ga", 0.1667, 0.3333, 0.1107], ["Ga", 0.3333, 0.6667, 0.1107], ["Ga", 0.3333, 0.1667, 0.1107], ["Ga", 0.5, 0.5, 0.1107], ["Ga", 0.6667, 0.8333, 0.1107], ["Ga", 0.5, 0.0, 0.1107], ["Ga", 0.6667, 0.3333, 0.1107], ["Ga", 0.8333, 0.6667, 0.1107], ["Ga", 0.8333, 0.1667, 0.1107], ["N", 0.1667, 0.6667, 0.1243], ["N", 0.3333, 1.0, 0.1243], ["N", 0.1667, 0.1667, 0.1243], ["N", 0.3333, 0.5, 0.1243], ["N", 0.5, 0.8333, 0.1243], ["N", 0.5, 0.3333, 0.1243], ["N", 0.6667, 0.6667, 0.1243], ["N", 0.8333, 1.0, 0.1243], ["N", 0.6667, 0.1667, 0.1243], ["N", 0.8333, 0.5, 0.1243], ["N", 0.0, 0.8333, 0.1243], ["N", 1.0, 0.3333, 0.1243], ["Ga", 0.1667, 0.6667, 0.166], ["Ga", 0.3333, 1.0, 0.166], ["Ga", 0.1667, 0.1667, 0.166], ["Ga", 0.3333, 0.5, 0.166], ["Ga", 0.5, 0.8333, 0.166], ["Ga", 0.5, 0.3333, 0.166], ["Ga", 0.6667, 0.6667, 0.166], ["Ga", 0.8333, 1.0, 0.166], ["Ga", 0.6667, 0.1667, 0.166], ["Ga", 0.8333, 0.5, 0.166], ["Ga", 0.0, 0.8333, 0.166], ["Ga", 1.0, 0.3333, 0.166], ["N", 0.0, 0.5, 0.1797], ["N", 0.1667, 0.8333, 0.1797], ["N", 0.0, 0.0, 0.1797], ["N", 0.1667, 0.3333, 0.1797], ["N", 0.3333, 0.6667, 0.1797], ["N", 0.3333, 0.1667, 0.1797], ["N", 0.5, 0.5, 0.1797], ["N", 0.6667, 0.8333, 0.1797], ["N", 0.5, 0.0, 0.1797], ["N", 0.6667, 0.3333, 0.1797], ["N", 0.8333, 0.6667, 0.1797], ["N", 0.8333, 0.1667, 0.1797], ["Ga", 0.0, 0.5, 0.2214], ["Ga", 0.1667, 0.8333, 0.2214], ["Ga", 0.0, 0.0, 0.2214], ["Ga", 0.1667, 0.3333, 0.2214], ["Ga", 0.3333, 0.6667, 0.2214], ["Ga", 0.3333, 0.1667, 0.2214], ["Ga", 0.5, 0.5, 0.2214], ["Ga", 0.6667, 0.8333, 0.2214], ["Ga", 0.5, 0.0, 0.2214], ["Ga", 0.6667, 0.3333, 0.2214], ["Ga", 0.8333, 0.6667, 0.2214], ["Ga", 0.8333, 0.1667, 0.2214], ["N", 0.1667, 0.6667, 0.235], ["N", 0.3333, 1.0, 0.235], ["N", 0.1667, 0.1667, 0.235], ["N", 0.3333, 0.5, 0.235], ["N", 0.5, 0.8333, 0.235], ["N", 0.5, 0.3333, 0.235], ["N", 0.6667, 0.6667, 0.235], ["N", 0.8333, 1.0, 0.235], ["N", 0.6667, 0.1667, 0.235], ["N", 0.8333, 0.5, 0.235], ["N", 0.0, 0.8333, 0.235], ["N", 1.0, 0.3333, 0.235], ["H", 0.3333, 1.0, 0.2567], ["H", 0.1667, 0.1667, 0.2567], ["H", 0.3333, 0.5, 0.2567], ["H", 0.5, 0.8333, 0.2567], ["H", 0.6667, 0.6667, 0.2567], ["H", 0.6667, 0.1667, 0.2567], ["H", 0.8333, 0.5, 0.2567], ["H", 0.0, 0.8333, 0.2567], ["H", 1.0, 0.3333, 0.2567], ["O", 0.4054, 0.5735, 0.8034], ["Ti", 0.2092, 0.6648, 0.6579], ["Ti", 0.9086, 0.6048, 0.8339], ["Ti", 0.4365, 0.6519, 0.7098], ["Ti", 0.9711, 0.1541, 0.6499], ["O", 0.5203, 0.0105, 0.6365], ["O", 0.5988, 0.8967, 0.7973], ["O", 0.6507, 0.8345, 0.9648], ["Ti", 0.0776, 0.766, 0.7157], ["O", 0.2067, 0.9216, 0.8901], ["O", 0.3226, 0.2408, 0.7127], ["Ca", 0.4841, 0.9891, 0.7175], ["O", 0.4481, 0.2872, 0.8458], ["O", 0.918, 0.5556, 0.7949], ["Ti", 0.2732, 0.3667, 0.7339], ["Ca", 0.1772, 0.0566, 0.7454], ["Ca", 0.3836, 0.7292, 0.7754], ["O", 0.1144, 0.6549, 0.7454], ["O", 0.6953, 0.3287, 0.6375], ["Ti", 0.7415, 0.9813, 0.8851], ["O", 0.6685, 0.1163, 0.7461], ["O", 0.4888, 0.7974, 0.7335], ["O", 0.9899, 0.9886, 0.9597], ["O", 0.6848, 0.4618, 0.9095], ["O", 0.1237, 0.3299, 0.7124], ["Ca", 0.87, 0.1755, 0.7175], ["O", 0.6544, 0.8174, 0.6363], ["O", 0.654, 0.9897, 0.9168], ["O", 0.0235, 0.8213, 0.7507], ["O", 0.2379, 0.7988, 0.7923], ["O", 0.4703, 0.4975, 0.6351], ["Ti", 0.1131, 0.5038, 0.7225], ["O", 0.1309, 0.3073, 0.6365], ["Ca", 0.7663, 0.3479, 0.7663], ["O", 0.7979, 0.6812, 0.8415], ["O", 0.8184, 0.1592, 0.6357], ["O", 0.6556, 0.0171, 0.6824], ["O", 0.0682, 0.7023, 0.8575], ["Ti", 0.522, 0.8389, 0.9426], ["O", 0.8916, 0.0777, 0.7627], ["Ca", 0.6205, 0.4787, 0.8653], ["O", 0.6079, 0.8626, 0.8605], ["Ti", 0.0575, 0.7216, 0.7778], ["Ca", 0.7745, 0.3075, 0.8886], ["Ca", 0.1659, 0.0112, 0.934], ["O", 0.1858, 0.8119, 0.6399], ["O", 0.8252, 0.3107, 0.6853], ["O", 0.1676, 0.346, 0.8318], ["O", 0.2773, 0.5652, 0.6869], ["Ti", 0.99, 0.3264, 0.9475], ["O", 0.8226, 0.6579, 0.96], ["O", 0.2686, 0.2002, 0.8968], ["Ti", 0.3554, 0.1431, 0.8707], ["Ti", 0.2581, 0.8118, 0.8699], ["O", 0.5857, 0.7197, 0.6832], ["O", 0.9583, 0.092, 0.6849], ["O", 0.9733, 0.004, 0.6346], ["Ca", 0.2993, 0.3404, 0.6659], ["O", 0.0401, 0.8279, 0.8095], ["O", 0.3573, 0.6915, 0.6351], ["O", 0.197, 0.0615, 0.8403], ["O", 0.3629, 0.9535, 0.8433], ["Ca", 0.3052, 0.257, 0.81], ["Ti", 0.5379, 0.8756, 0.6582], ["Ca", 0.3373, 0.3741, 0.9322], ["Ti", 0.2341, 0.9491, 0.8133], ["O", 0.8031, 0.4426, 0.8506], ["O", 0.5545, 0.7115, 0.9138], ["O", 0.3823, 0.8315, 0.6799], ["O", 0.285, 0.4911, 0.8964], ["O", 0.3585, 0.6874, 0.9595], ["O", 0.3484, 0.1796, 0.9578], ["Ti", 0.4234, 0.6629, 0.8871], ["Ti", 0.6836, 0.1987, 0.6639], ["O", 0.4806, 0.5732, 0.8569], ["O", 0.0088, 0.4911, 0.9614], ["O", 0.3485, 0.7795, 0.9015], ["O", 0.3015, 0.0758, 0.7859], ["O", 0.2744, 0.5401, 0.7435], ["Ti", 0.618, 0.6098, 0.6557], ["Ca", 0.8663, 0.5285, 0.6673], ["O", 0.0497, 0.534, 0.6379], ["O", 0.5187, 0.1629, 0.887], ["O", 0.2328, 0.9343, 0.7109], ["O", 0.9745, 0.335, 0.9097], ["Ca", 0.3237, 0.0144, 0.6642], ["O", 0.8082, 0.1434, 0.8657], ["Ti", 0.5238, 0.3417, 0.7083], ["O", 0.5322, 0.1892, 0.6883], ["Ca", 0.0819, 0.2641, 0.8784], ["O", 0.6082, 0.3615, 0.7398], ["O", 0.8936, 0.9559, 0.8918], ["O", 0.0802, 0.6126, 0.6935], ["Ca", 0.6082, 0.0484, 0.8354], ["O", 0.3001, 0.6684, 0.851], ["Ca", 0.007, 0.885, 0.8613], ["Ti", 0.7245, 0.0467, 0.7749], ["O", 0.7796, 0.1929, 0.7993], ["O", 0.1688, 0.8402, 0.959], ["O", 0.6717, 0.334, 0.962], ["Ca", 0.8096, 0.8399, 0.9361], ["O", 0.7897, 0.6607, 0.6383], ["O", 0.839, 0.1834, 0.9624], ["O", 0.9363, 0.7438, 0.6939], ["O", 0.3164, 0.1781, 0.6391], ["Ca", 0.6309, 0.741, 0.8241], ["Ca", 0.5141, 0.1441, 0.9354], ["Ca", 0.0236, 0.2848, 0.7862], ["O", 0.497, 0.9726, 0.9618], ["Ca", 0.8576, 0.8668, 0.6728], ["O", 0.1527, 0.3307, 0.9599], ["Ca", 0.1742, 0.6749, 0.9365], ["Ti", 0.3181, 0.5258, 0.8363], ["O", 0.6244, 0.484, 0.6804], ["Ti", 0.6826, 0.4905, 0.9467], ["O", 0.2109, 0.2684, 0.7667], ["O", 0.9668, 0.3807, 0.7453], ["O", 0.5272, 0.4919, 0.9603], ["O", 0.4574, 0.4975, 0.7193]]}, "definitions": "The barrier for holes is the channel's valence edge less the insulator's, and that for electrons is the insulator's conduction edge less the channel's. By our own rule, the glass's valence edge passes over one filled level for every 20 anions, which in oxides usually puts it 0.2 to 0.7 eV under the highest, and with nitrogen can put it further. Its conduction edge passes over up to as many empty levels that are spread over fewer than ten atoms.", "run_times": ["r²SCAN and HSE06 on the channel's crystal (4 atoms): 11 s on 16 vCPUs (Intel Xeon).", "melt, quench and vibrations of the glass with PET-MAD, 6 runs (105 atoms): 1,193 to 3,010 s each on 4 vCPUs (AMD EPYC, Intel Xeon).", "r²SCAN relaxation of the glass in the DFT code, 6 runs (105 atoms): 126 to 550 s each on 16 vCPUs (AMD EPYC, Intel Xeon).", "levels of the glass in the DFT code, once with HSE06 and twice with dielectric-dependent PBE0, 6 runs (105 atoms): 254 to 736 s each on 16 vCPUs (AMD EPYC, Intel Xeon).", "melt and quench of the insulator on the channel with PET-MAD, 10 runs (287 atoms): 1,494 to 7,200 s each on 16 vCPUs (AMD EPYC).", "r²SCAN relaxation of the stack in the DFT code, 10 runs (377 atoms): 520 to 1,186 s each on 16 vCPUs (AMD EPYC, Intel Xeon)."]}